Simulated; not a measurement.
{"property": "adsorption energy", "adsorbate": "Ti(NMe2)4", "adsorbate_name": "tetrakis(dimethylamido)titanium", "adsorbate_formula": "C8H24N4Ti", "surface": "W(110), with half a layer of O in threefold hollows (2×1)", "series": ["Adsorption of compounds of Ti on W(110), with half a layer of O in threefold hollows (2×1), changing the ligands", "Adsorption of the compounds M(NMe2)4 on W(110), with half a layer of O in threefold hollows (2×1), changing the central atom M", "Adsorption of Ti(NMe2)4 on metals with adsorbed O, changing the metal, with its usual cover of O"], "definition": "The energy of the slab with one adsorbate, less those of the relaxed clean slab and the free adsorbate, so that a negative one means binding. It has no zero-point, thermal or spin–orbit term.", "method": "Plane-wave PAW DFT, with a dipole correction and Gaussian smearing of 0.2 eV, extrapolated to none. r²SCAN+rVV10 relaxed the slabs at a cutoff of 570 eV with a Γ-centred 3×3 mesh. rev-vdW-DF2 and vdW-DF2 each relaxed the lowest structure and its references again, with no search of its own (so a looser form may be lower in it) and with the slab scaled to its own lattice, at 510 eV (570 for vdW-DF2). The free adsorbate is in a box, at Γ with 0.01 eV of smearing, relaxed from a conformer that the learned potential OrbMol chose. The DFT code's cutoffs are the middle of a smooth edge, and its single points have its search for lower electronic states. The slab's runs have no spin, and that with the adsorbate was tested for a magnetic state.", "slab": "The slab was cut from the bulk crystal, with 4 atomic layers. The lowest 2 are held at the bulk's places. Its cell has 64 W and 8 O, and one adsorbate on one side, which is 0.88 per nm².", "search": "The learned potential PET-MAD with D3 and another learned potential proposed poses from 240 starts and 48 further moves. DFT took a few steps in 11 trials, and went on to relax 5. The search was for the whole molecule, and didn't look for its reactions, whose products may lie much lower. Starts were put in contact, so a barrier may lie between the gas and a structure here.", "known_errors": "This sort of face wasn't checked against measurements. On others r²SCAN+rVV10 mostly bound small adsorbates too strongly, with mean errors of 23% for atoms, radicals and CO on bare metals, 31% for other molecules there and 41% on bare conducting compounds. Against the RPA on its own structures, on Cu, Ru, Mo and TiN, r²SCAN+rVV10 bound molecules more strongly by 0.42 eV on average (44%, in 38 cases), and atoms and radicals by 0.45 eV (12%, in 17). rev-vdW-DF2 did so by 21% and 13%. In 70 random cases, two searches that were at least as thorough as this one differed by over 0.05 eV in five (by up to 1.2 eV, or about 50%), and in a sixth only one of them found a minimum with the molecule whole. So a lower structure is missed in a few per cent or more. In 25 cases, 1.3 to 2 times the area moved the energy by 0.02 eV on average (1%), and 0.19 at most. On ten metallic faces two more held layers moved CO's and O's energies by 0.06 eV on average (2%), and by 0.13 at most.", "adsorption_energy_eV": {"r²SCAN+rVV10": -1.98, "rev-vdW-DF2": -1.48, "vdW-DF2": null}, "why_null": {"vdW-DF2": "It didn't keep this form in that functional. It is split into C6H18N3Ti (bonded to the surface's O) and C2H6N (bonded to the surface's W). Within the adsorbate 1 Ti–N bond opened."}, "agreement": "The 2 functionals agree on the sign. They span 0.50 eV, or 25% of r²SCAN+rVV10's value.", "lower_product_from_another_start": {"about": "So in r²SCAN+rVV10 the whole adsorbate is at best metastable. The barrier to this wasn't calculated and may be high, and other products may lie lower.", "binding": "It is split into C6H18N3Ti (bonded to the surface's O and W) and C2H6N (bonded to the surface's W). Within the adsorbate 1 Ti–N bond opened.", "energy_from_the_same_zero_eV": {"r²SCAN+rVV10": -2.84, "rev-vdW-DF2": -2.31, "vdW-DF2": -1.29}}, "log10_of_the_desorption_rate_per_s": {"about": "Only an estimate, which takes the binding energy for the barrier. Its prefactor of 1e16 per second is assumed, and could be off by two or three powers of ten. Each 0.1 eV of error in the energy is about another, and r²SCAN+rVV10 mostly binds too strongly, so the true rate is probably higher, and may lie outside the range. A reaction may come first.", "150 °C": {"r²SCAN+rVV10": -8, "range_over_the_functionals": [-8, -2]}, "300 °C": {"r²SCAN+rVV10": -1, "range_over_the_functionals": [-1, 3]}}, "in_r²SCAN+rVV10": {"geometry": {"about": "A bond here is a distance within 0.4 Å of the sum of two covalent radii, or 0.3 Å with H.", "binding": "Its Ti is bonded to 2 O of the surface; 2 of its N are each bonded to 1 W of the surface.", "bonds_to_the_surface": {"adsorbate Ti (which had bonds to 4 N) to surface O (which had bonds to 3 W)": {"ang": [2.07, 2.45], "bond_index_ICOBI": [0.36, 0.15]}, "adsorbate N (which had bonds to 2 C and 1 Ti) to surface W (which had 1 O among its neighbours)": {"ang": [2.35], "bond_index_ICOBI": [0.4]}, "adsorbate N (which had bonds to 2 C and 1 Ti) to surface W (which had 2 O among its neighbours)": {"ang": [2.42], "bond_index_ICOBI": [0.35]}}, "height_of_its_lowest_N_over_the_outermost_O_ang": 1.24, "its_most_changed_bonds_free_and_adsorbed_ang": {"Ti–N": [[1.913, 2.236], [1.913, 2.147], [1.913, 1.907], [1.913, 1.918]], "C–N": [[1.442, 1.475], [1.442, 1.472], [1.447, 1.476], [1.447, 1.467]], "C–H": [[1.1, 1.088], [1.1, 1.089], [1.091, 1.098], [1.101, 1.094]]}, "largest_move_in_the_slab_but_for_H_ang": {"W": 0.2}, "shortest_distance_to_its_periodic_images_ang": 4.0}, "parts_of_the_energy_eV": {"straining_the_slab": 0.64, "straining_the_adsorbate": 2.54, "between_its_periodic_images_without_the_slab": -0.02, "joining_the_two_in_those_shapes": -5.14}, "rVV10's_term_within_the_whole_eV": -1.35, "bader_charges_e": {"net_on_the_adsorbate's_atoms": 0.24, "at_its_closest_bonds_before_and_after": {"surface W (which had 1 O among its neighbours)": [0.38, 0.6], "adsorbate N (which had bonds to 2 C and 1 Ti)": [-1.22, -1.18], "surface W (which had 2 O among its neighbours)": [0.64, 0.76], "adsorbate Ti (which had bonds to 4 N)": [2.07, 2.13]}}, "dipole_of_the_free_adsorbate_debye": 0.01, "work_function_clean_and_covered_eV": [5.13, 3.41], "d_band_centre_of_the_clean_site_from_the_fermi_level_eV": {"W": -0.18}, "other_relaxed_structures": [{"binding": "Its Ti is bonded to 2 O of the surface; 3 of its N are each bonded to 1 W of the surface.", "closest_bonds": ["adsorbate Ti (which had bonds to 4 N) to surface O (which had bonds to 3 W), 2.04 Å", "adsorbate Ti (which had bonds to 4 N) to surface O (which had bonds to 3 W), 2.08 Å"], "energy_from_the_same_zero_eV": -1.79}], "structure": {"about": "In Å, from the slab's nearest atom, with z along the outward normal.", "cell_ang": [[10.951, 0.0, 0.0], [-3.65, 10.325, 0.0], [0.0, 0.0, 32.0]], "adsorbate": ["Ti -0.61 0.91 1.76", "C 1.01 -1.24 2.98", "N 0.03 -0.19 3.18", "C -0.50 -0.26 4.52", "H 1.91 -1.07 3.59", "H 0.59 -2.21 3.29", "H 1.31 -1.34 1.94", "H -0.83 -1.28 4.75", "H -1.36 0.40 4.65", "H 0.26 0.00 5.27", "C -3.41 -0.19 1.79", "N -2.15 -0.60 1.15", "C -1.84 -1.92 1.73", "H -4.20 -0.95 1.66", "H -3.25 -0.06 2.87", "H -3.78 0.75 1.38", "H -1.86 -1.86 2.83", "H -0.86 -2.28 1.43", "H -2.60 -2.66 1.43", "C -0.99 2.79 4.00", "N -1.55 2.24 2.78", "C -2.69 3.03 2.38", "H -0.07 2.28 4.30", "H -1.71 2.71 4.83", "H -0.76 3.85 3.87", "H -3.12 2.69 1.44", "H -3.49 2.97 3.14", "H -2.42 4.08 2.25", "C 2.40 1.24 1.72", "N 1.20 1.91 1.20", "C 1.25 3.28 1.73", "H 2.51 0.24 1.31", "H 3.31 1.80 1.49", "H 2.33 1.16 2.82", "H 0.36 3.84 1.47", "H 1.34 3.26 2.82", "H 2.14 3.81 1.36"], "nearest_atoms_of_the_slab": ["O 0.00 0.00 0.00", "O 4.52 2.65 -0.12", "O 0.85 -2.54 -0.12", "W -1.58 -0.80 -1.12", "W 0.51 1.75 -1.11", "O -4.67 -2.54 -0.11", "O -1.06 2.53 -0.02", "O -5.59 0.05 -0.14", "O 3.59 5.21 -0.12", "O -1.90 5.20 -0.10", "W 2.13 4.41 -1.33", "W 3.09 1.81 -1.32", "W -0.50 4.27 -1.25", "W -3.25 -3.46 -1.27", "W -4.19 -0.90 -1.28", "W -0.62 -3.35 -1.33", "W -2.43 1.82 -1.35", "W 1.33 -0.88 -1.28", "W -5.04 1.70 -1.29", "W 3.93 -0.78 -1.33", "W -3.34 4.39 -1.32"]}}, "as_the_other_functionals_relaxed_it": {"rev-vdW-DF2": {"lattice_longer_by_percent": 0.3, "bond_from_its_Ti_to_O_ang": 2.08}}, "orbital_levels_from_the_vacuum_eV": {"about": "An empty level within 1.2 eV of the vacuum is left out.", "r²SCAN+rVV10": {"free_adsorbate": {"highest_filled": -4.76, "lowest_empty": -1.29}}}, "runs_below": "They are those on the slab with its adsorbate, and any that ran out of memory. The references' had like inputs, and are left out with their warnings. The first steps were stopped after six on purpose, which the DFT code can call a failure.", "run_times": ["run in the DFT code that needed more memory, 14 runs: 79 to 527 s each on 8 vCPUs (AMD EPYC, Intel Xeon).", "relaxations with a learned potential, and not DFT (109 atoms): 38 s on one shared H100.", "search for poses with the learned potential PET-MAD-S 1.6.0 and D3 (109 atoms): 1,974 s on 16 vCPUs (AMD EPYC).", "r²SCAN+rVV10 first steps from several poses in the DFT code, 4 runs (109 atoms): 501 to 2,320 s each on 16 vCPUs (AMD EPYC, Intel Xeon).", "r²SCAN+rVV10 relaxation, 5 runs (109 atoms): 421 to 3,121 s each on 16 vCPUs (AMD EPYC, Intel Xeon).", "r²SCAN+rVV10 single point (109 atoms): 719 s on 32 vCPUs (AMD EPYC).", "r²SCAN+rVV10 single point, 2 runs (109 atoms): 258 to 1,170 s each on 16 vCPUs (AMD EPYC, Intel Xeon).", "rev-vdW-DF2 relaxation, 2 runs (109 atoms): 481 to 1,080 s each on 8 vCPUs (AMD EPYC, Intel Xeon).", "rev-vdW-DF2 single point, 2 runs (109 atoms): 110 to 186 s each on 16 vCPUs (AMD EPYC, Intel Xeon).", "vdW-DF2 relaxation, 2 runs (109 atoms): 528 to 5,899 s each on 16 vCPUs (AMD EPYC, Intel Xeon).", "vdW-DF2 single point, 2 runs (109 atoms): 98 to 104 s each on 16 vCPUs (AMD EPYC)."]}